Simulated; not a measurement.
{"formula": "FeZn2Al", "space_group": "I4/mmm", "property": "orbital make-up of the electronic states", "method": {"name": "r²SCAN, with Löwdin's projections of the states", "program": "our DFT code", "known_error": "In our tests on 61 crystals, our DFT code and VASP agreed within 0.05 eV on a centre and 1 point on a share nine times in ten, but another choice of orbitals often changes a share by 10 to 60% of itself, and typically moves a centre by 0.1 eV, or by 0.3 for an early metal's d and 0.7 for a metal's p."}, "notes": ["Our DFT code projects the states on free atoms' orbitals, made orthogonal by Löwdin's method, and our own script averages over energy, so counts and shares are approximate.", "A shell's centre is the mean energy of the middle 80% of its filled states, over all its element's atoms, and its marks are the means around their 10% and 90% points. Its count includes its share of the bonds, so a formally empty shell has one too.", "In our tests against measurement (in arXiv:1505.05245 and arXiv:2007.11150), r²SCAN put the d states of Zn and Cd 1.6 to 3.2 eV too high.", "Energies are from the Fermi level, and states are counted down to −12 eV, or −17 for Zn 3d and Al 3p. A shell may have gaps between its marks, so its centre is a mean and needn't be a level. Weight in a distant band can pull a mark far out, and the centre too.", "Densities of states are of both spins, and are converged to about 5%, except beside narrow peaks and in dips. Those at the Fermi level are averaged over about 0.1 eV, so beside a steep edge they take in its tail.", "The rest of the states lies in shells that aren't named, such as most elements' outer s, or in no orbital, as between the atoms. Most metals' empty p shells aren't projected on, so their neighbours' counts and shares take in part of that weight.", "The remaining notes are on the crystal's structure and ground state.", "r²SCAN puts the magnetic metals Cr, Fe and Co too low in energy beside many of their compounds, so one that has been made can seem unstable, most of all where that element is among its competing phases.", "r²SCAN can give a metal moments that are too large, or that the real one lacks, and can choose the wrong order."], "structure": {"cell": {"a": 3.64, "c": 7.907}, "sites": [["Fe", "2a", 0, 0, 0], ["Zn", "4d", 0, 0.5, 0.25], ["Al", "2b", 0, 0, 0.5]], "relaxed_in": "r²SCAN", "starting_structure": "a calculated one from the Alexandria database"}, "values": {"filled_shells": {"Fe 3d": {"electrons_per_atom": 7.0, "centre_eV": -2.24, "lower_mark_eV": -4.1, "upper_mark_eV": -0.6}, "Zn 3d": {"electrons_per_atom": 9.9, "centre_eV": -7.75, "lower_mark_eV": -8.3, "upper_mark_eV": -7.1}, "Al 3p": {"electrons_per_atom": 3.0, "centre_eV": -4.26, "lower_mark_eV": -8.4, "upper_mark_eV": -1.2}}, "states_at_the_fermi_level_per_eV_per_atom": 0.26, "mean_states_per_eV_per_atom_in_ranges_from_the_fermi_level": {"−1.5 to 0 eV": 0.55, "−0.3 to 0 eV": 0.46, "0 to 0.3 eV": 0.21, "0 to 1.5 eV": 0.31}, "shares_at_the_fermi_level_percent": {"Fe 3d": 56, "Al 3p": 15, "Zn 3d": 2, "the rest": 28}, "states_at_the_fermi_level_per_eV_per_atom_of_its_element": {"Fe 3d": 0.58, "Zn 3d": 0.009, "Al 3p": 0.15}}, "ground_state": {"method": "r²SCAN", "program": "our DFT code", "energy_above_hull_meV_per_atom": 40, "magnetic_order": "antiferromagnetic"}, "notes_on_the_results": {"notes": ["Within 1.5 eV of the Fermi level the density of states, per eV and atom and averaged over about 0.1 eV, is highest (0.70) at the upper end of that range. Within 1.5 eV of the Fermi level it is lowest (0.14) at +0.80 eV."]}, "run_times": {"this_property": ["Our DFT code, r²SCAN single point with density of states (8 atoms, 500 k-points, 2,916-point k-mesh for the density of states, spin-polarised): 22 s on 16 vCPUs (AMD EPYC)."]}}